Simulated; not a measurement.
{"formula": "RhPdCuSb", "space_group": "F-43m", "property": "orbital make-up of the electronic states", "method": {"name": "r²SCAN, with Löwdin's projections of the states", "program": "our DFT code", "known_error": "In our tests on 61 crystals, our DFT code and VASP agreed within 0.05 eV on a centre and 1 point on a share nine times in ten, but another choice of orbitals often changes a share by 10 to 60% of itself, and typically moves a centre by 0.1 eV, or by 0.3 for an early metal's d and 0.7 for a metal's p."}, "notes": ["Our DFT code projects the states on free atoms' orbitals, made orthogonal by Löwdin's method, and our own script averages over energy, so counts and shares are approximate.", "A shell's centre is the mean energy of the middle 80% of its filled states, over all its element's atoms, and its marks are the means around their 10% and 90% points. Its count includes its share of the bonds, so a formally empty shell has one too.", "Energies are from the Fermi level, and states are counted down to −12 eV, or −17 for Sb 5s and Sb 5p. A shell may have gaps between its marks, so its centre is a mean and needn't be a level. Weight in a distant band can pull a mark far out, and the centre too.", "Densities of states are of both spins, and are converged to about 5%, except beside narrow peaks and in dips. Those at the Fermi level are averaged over about 0.1 eV, so beside a steep edge they take in its tail.", "The rest of the states lies in shells that aren't named, such as most elements' outer s, or in no orbital, as between the atoms. Most metals' empty p shells aren't projected on, so their neighbours' counts and shares take in part of that weight.", "These states are calculated without spin–orbit coupling, which would split Sb 5p."], "structure": {"cell": {"a": 6.232}, "sites": [["Rh", "4a", 0, 0, 0], ["Pd", "4b", 0.5, 0.5, 0.5], ["Cu", "4c", 0.25, 0.25, 0.25], ["Sb", "4d", 0.75, 0.75, 0.75]], "relaxed_in": "r²SCAN", "starting_structure": "a calculated one from the Alexandria database"}, "values": {"filled_shells": {"Rh 4d": {"electrons_per_atom": 8.6, "centre_eV": -2.61, "lower_mark_eV": -5.2, "upper_mark_eV": -0.8}, "Pd 4d": {"electrons_per_atom": 9.4, "centre_eV": -3.7, "lower_mark_eV": -5.7, "upper_mark_eV": -1.7}, "Cu 3d": {"electrons_per_atom": 9.8, "centre_eV": -2.74, "lower_mark_eV": -4.2, "upper_mark_eV": -1.6}, "Sb 5s": {"electrons_per_atom": 1.5, "centre_eV": -11.0, "lower_mark_eV": -11.9, "upper_mark_eV": -5.5}, "Sb 5p": {"electrons_per_atom": 3.3, "centre_eV": -5.02, "lower_mark_eV": -7.0, "upper_mark_eV": -1.2}}, "states_at_the_fermi_level_per_eV_per_atom": 0.55, "mean_states_per_eV_per_atom_in_ranges_from_the_fermi_level": {"−1.5 to 0 eV": 0.72, "−0.3 to 0 eV": 0.64, "0 to 0.3 eV": 0.52, "0 to 1.5 eV": 0.38}, "shares_at_the_fermi_level_percent": {"Rh 4d": 40, "Sb 5p": 22, "Pd 4d": 14, "Cu 3d": 6, "Sb 5s": 5, "the rest": 14}, "states_at_the_fermi_level_per_eV_per_atom_of_its_element": {"Rh 4d": 0.89, "Pd 4d": 0.31, "Cu 3d": 0.12, "Sb 5s": 0.1, "Sb 5p": 0.48}}, "ground_state": {"method": "r²SCAN", "program": "our DFT code", "energy_above_hull_meV_per_atom": 88, "magnetic_order": "none"}, "notes_on_the_results": {"notes": ["Within 1.5 eV of the Fermi level the density of states, per eV and atom and averaged over about 0.1 eV, is highest (1.69) at the lower end of that range. Within 1.5 eV of the Fermi level it is lowest (0.25) at the upper end of that range."]}, "run_times": {"this_property": ["Our DFT code, r²SCAN single point with density of states (4 atoms, 10×10×10 k-mesh, 18×18×18 k-mesh for the density of states): 27 s on 4 vCPUs (AMD EPYC)."]}}